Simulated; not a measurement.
{"formula": "Cr5Mn", "space_group": "C2/m", "property": "electric field gradients and quadrupole couplings", "method": {"name": "r²SCAN", "program": "dft", "known_error": "In our tests on 74 crystals, none a known magnet or with a U, 83 quadrupole couplings lay typically 10% from the measured ones, but small ones can be far off, and in four salts with nearly degenerate d orbitals Fe's Mössbauer splittings were mostly 1.6 to 3 times too large."}, "notes": ["The gradients are for atoms at rest. Vzz is the tensor's principal value of largest size. A coupling is the size of eQVzz/h, for the isotope's tabulated quadrupole moment Q (Stone, IAEA, INDC(NDS)-0833, 2021). A site's number counts its element's sites in the structure's order.", "The gradients are those of the magnetic state, whose order, uneven filling of the orbitals or slight distortion can give a site a gradient or an asymmetry that the structure's symmetry forbids. Where it makes a site's atoms differ, the largest is given. An NQR line leaves out the hyperfine field of that order, which would split it.", "The remaining notes are on the crystal's structure and ground state.", "r²SCAN puts the magnetic metals Cr, Fe and Co too low in energy beside many of their compounds, so one that has been made can seem unstable, most of all where that element is among its competing phases.", "r²SCAN can give a metal moments that are too large, or that the real one lacks, and can choose the wrong order.", "r²SCAN's large moments on Cr made several metals' volumes over 5% too large in our tests."], "caution": "Some of these results are doubtful; see the notes after them.", "structure": {"cell": {"a": 9.466, "b": 2.979, "c": 5.969, "beta": 108.37}, "sites": [["Cr", "2a", 0, 0, 0], ["Cr", "4i", 0.3329, 0, 0.6678], ["Cr", "4i", 0.3323, 0, 0.165], ["Mn", "2c", 0, 0, 0.5]], "relaxed_in": "r²SCAN", "starting_structure": "a calculated one from the Alexandria database"}, "values": {"sites": {"Cr1": {"Vzz_1e21_V_per_m2": 0.26, "asymmetry": 0.64, "isotope": "53Cr", "quadrupole_coupling_size_MHz": 0.94, "highest_NQR_line_MHz": 0.5}, "Cr2": {"Vzz_1e21_V_per_m2": 0.22, "asymmetry": 0.71, "isotope": "53Cr", "quadrupole_coupling_size_MHz": 0.796, "highest_NQR_line_MHz": 0.43}, "Cr3": {"Vzz_1e21_V_per_m2": 0.32, "asymmetry": 0.43, "isotope": "53Cr", "quadrupole_coupling_size_MHz": 1.14, "highest_NQR_line_MHz": 0.589}, "Mn": {"Vzz_1e21_V_per_m2": 0.56, "asymmetry": 0.4, "Vzz_axis": "along b", "isotope": "55Mn", "quadrupole_coupling_size_MHz": 4.45, "highest_NQR_line_MHz": 1.3}}}, "ground_state": {"method": "r²SCAN", "program": "dft", "energy_above_hull_meV_per_atom": 26, "magnetic_order": "antiferromagnetic"}, "notes_on_the_results": {"notes": ["At Mn, a coarser mesh of k-points changes the gradient by 7%.", "By Löwdin's projections, Mn's d orbitals hold 5.57 electrons, and dxy + dx²−y² − (dxz + dyz)/2 − dz² is 0.00, with z along the axis of Vzz. These counts move charge from anions to cations, so they compare only between sites with like neighbours, and to about 0.03 electron. A positive imbalance makes Vzz more positive, but uneven p orbitals, which aren't counted, often outweigh it.", "At Cr1, Cr2 and Cr3, a coarser mesh of k-points may change the gradient by up to a quarter, or by 0.04 × 10²¹ V/m² where it is small."]}, "run_times": {"this_property": ["r²SCAN single point with electric field gradients, 2 runs (12 atoms, spin-polarised): 95 s (540 k-points) and 3.6 min (1,152 k-points) on 16 vCPUs (Intel Xeon).", "r²SCAN single point (12 atoms, 540 k-points, spin-polarised): 33 s on 16 vCPUs (AMD EPYC).", "Together these used 92 vCPU-minutes."]}}